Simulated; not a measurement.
{"formula": "La2Ni4AuP3", "space_group": "P-4m2", "property": "Bader charges", "method": {"name": "r²SCAN, with Bader's analysis of the density", "program": "our DFT code", "known_error": "In our tests on over 100 crystals, our DFT code's and VASP's mean charges of an element differed by 0.01 e in the median, and by about 0.3 e at most, in perchlorates, where our DFT code's match a calculation with all the electrons."}, "notes": ["Sites are numbered by element in the order of the structure's list, and are given only where an element's atoms differ by 0.05 e or more.", "A Bader charge is not an oxidation state: in a salt it's usually smaller, and in an alloy it also counts how the atoms share the space.", "Our own script averages the atoms' charges, and gives any maximum of the density on a bond between two like atoms of a non-metal or metalloid to those atoms.", "Electrons between the atoms, as in an electride, count as an atom's unless the density has a maximum there.", "The values leave out spin–orbit coupling."], "structure": {"cell": {"a": 4.125, "c": 9.491}, "sites": [["La", "2g", 0, 0.5, 0.2406], ["Ni", "1a", 0, 0, 0], ["Ni", "1b", 0.5, 0.5, 0], ["Ni", "2g", 0, 0.5, 0.6393], ["Au", "1c", 0.5, 0.5, 0.5], ["P", "1d", 0, 0, 0.5], ["P", "2g", 0, 0.5, 0.8773]], "relaxed_in": "r²SCAN", "starting_structure": "a calculated one from the Alexandria database"}, "values": {"mean_charges_e": {"La": 1.59, "Ni": -0.03, "Au": -0.6, "P": -0.81}, "charges_of_unlike_sites_e": {"P1": -0.66, "P2": -0.89}, "mean_basin_volumes_Å3": {"La": 19.4, "Ni": 12.4, "Au": 19.4, "P": 17.8}}, "ground_state": {"method": "r²SCAN", "program": "our DFT code", "energy_above_hull_meV_per_atom": 127, "magnetic_order": "none"}, "run_times": {"this_property": ["Our DFT code, r²SCAN single point with Bader charges (10 atoms, 576 k-points): 2.1 min on 4 vCPUs (Intel Xeon)."]}}